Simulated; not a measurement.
{"material": "amorphous SiO₂/largely crystalline HfO₂ with an oxide layer of 75% P and 25% In", "family": "dipole layers between amorphous silica and largely crystalline hafnia", "design": {"dopant": "P", "codopant": "In", "share": 25}, "added_cations_1e14_per_cm2": {"In": 1.81, "P": 5.44}, "method": "Learned potentials made this structure. NEP89 quenched the two films, and PET-MAD relaxed them, and then, with every mass set to 25 u, melted the middle of the stack at 5000 K, held it at 3200 K for 4.5 ps, cooled it to 1400 K in 9 ps and then to 100 K, and relaxed it. r²SCAN at 500 eV (PAW, Γ point, dipole correction) then relaxed it for up to 12 steps, towards 0.12 eV/Å. Atoms tagged 0 stayed where the potentials put them, and those tagged 2 moved as one body. The undoped stacks' and crystalline oxides' values were calculated beforehand in the DFT code, with the same PAW files. A threshold shift is the vacuum step of a blank, which is the same stack with a layer of HfO₂, less this stack's. In trials with P alone, no chain of bonds joined the silica to the hafnia in 3 of 16 cells. The shift of such a cell is that of two separate faces with the oxide between them, and not of a bonded gate stack.", "check_against_measurements": "This method missed its check: for six elements, differences between mean shifts were 0.32 V off, where 0.25 was allowed and predicting no change gives 0.44. That supports a large change's direction, and not its size. The other quantities are unchecked. No measured shift was compared for In. No measured shift was compared for P.", "limits": "There is no silicon channel, gate metal or fixed charge, and the layer was put at the interface by hand. The potentials have no explicit long-range electrostatics. PET-MAD's energies favour large dipoles more than r²SCAN's do, so it probably exaggerates differences between layers. The slab's free faces can set its gap. The melt's height is fixed by an assumed volume for each oxide, which the added thickness mostly repeats.", "note": "This is one small glass. Its step scatters from glass to glass by 0.6 to 1.2 V, depending on the layer, so only the mean of many is a prediction. A state's shares are as the DFT code divides it among the atoms, and another division would give other shares.", "zero_of_the_shifts": "The blank only adds HfO₂ to HfO₂, which should shift nothing, yet its vacuum step lies 0.26 ± 0.05 V from that of the stack with no layer, for an unknown cause. So the zero of these shifts is unsure by about that much, and those from the blank were mostly more negative than the measured ones.", "threshold_shift_of_all_cells_V": {"mean": -0.354, "standard_error": 0.098, "cells": 124, "mean_from_the_stack_with_no_layer": -0.081}, "r2SCAN": {"vacuum_step_hafnia_less_silica_eV": -0.653, "slab_gap_eV": 3.412, "highest_filled_state_shares": {"O": 0.96, "Si": 0.0, "Hf": 0.04, "In": 0.0, "P": 0.0}, "lowest_empty_state_shares": {"O": 0.53, "Si": 0.01, "Hf": 0.11, "In": 0.34, "P": 0.01}, "threshold_shift_V": -0.518, "largest_force_left_eV_per_angstrom": 0.09, "dopants": {"In": {"effective_coordination_number": 4.21, "oxygen_bond_angstrom": 2.08, "share_of_its_oxygens_on_Si": 0.33, "share_of_its_oxygens_on_Hf": 0.33}, "P": {"effective_coordination_number": 3.89, "oxygen_bond_angstrom": 1.531, "share_of_its_oxygens_on_Si": 0.18, "share_of_its_oxygens_on_Hf": 0.59}}, "Si_O_Si_bridges": 44, "oxygens_on_one_Si": 8, "O_O_bonds": 0}, "structure_from_the_learned_potentials": {"cell_angstrom": [10.5, 10.5, 30.0], "elements": "O O O O O Si Si O O O O O O O Si O O Si O O O Si Si Si Si O O Si O O O Si O Si O O O O O O O Si O O O Si O Si O O Si Si O O Si O Si O O Si Si O O O Si O Si O O Si O Si Hf Hf Hf Hf Hf O O O O Hf O O Hf O Hf Hf Hf O O O O Hf O Hf O O O O O O O O O O O O O O O Hf Hf O Hf O Hf O O O Hf O Hf O O O O Hf O Hf O Hf Hf Hf O O O O O O O O O Hf O In O O O P P O O O O O P O O P P O P O O O In O O O", "tags": "11101111001111100001111010001011000001101101100001000001001011000110000121212121212221212211122211122221221121121221221211112211111121221221221111111111111111111111111111", "positions_angstrom": [[1.224, 8.899, 12.844], [2.356, 7.662, 10.428], [2.18, 4.996, 10.098], [6.349, 4.383, 5.763], [6.819, 8.95, 9.259], [0.66, 7.355, 13.269], [2.478, 6.22, 11.137], [4.036, 5.96, 11.555], [3.03, 7.819, 6.116], [0.044, 4.913, 8.494], [10.454, 0.448, 9.774], [8.728, 4.246, 13.044], [7.516, 8.58, 11.815], [2.776, 0.751, 12.384], [2.319, 10.001, 13.271], [4.617, 9.996, 6.284], [5.6, 1.878, 5.77], [1.66, 4.864, 8.55], [2.139, 3.711, 7.518], [1.791, 6.365, 12.602], [6.28, 5.273, 11.815], [3.8, 0.585, 11.036], [2.478, 8.906, 9.398], [7.954, 4.515, 6.028], [6.845, 5.089, 10.236], [3.749, 8.804, 8.464], [10.024, 2.492, 7.449], [2.183, 3.877, 5.897], [6.375, 3.549, 9.858], [4.959, 3.397, 7.843], [7.972, 0.424, 10.446], [9.345, 5.328, 11.935], [3.728, 3.622, 5.467], [8.817, 10.15, 6.164], [9.662, 0.844, 5.432], [1.021, 2.878, 5.302], [1.15, 9.013, 8.462], [0.793, 1.149, 16.782], [6.423, 6.296, 9.226], [2.187, 6.271, 7.955], [9.807, 6.789, 12.513], [9.965, 3.175, 12.683], [5.723, 0.973, 8.242], [9.32, 8.63, 9.943], [2.71, 10.303, 10.136], [6.803, 7.678, 8.314], [1.872, 5.429, 5.488], [10.202, 9.527, 8.946], [5.679, 7.827, 7.145], [9.594, 1.788, 11.952], [5.149, 3.364, 6.215], [10.038, 2.383, 5.821], [9.385, 9.998, 7.665], [8.171, 4.303, 7.643], [5.798, 0.552, 6.66], [4.314, 1.932, 10.229], [9.48, 3.697, 8.391], [8.848, 3.365, 5.281], [0.201, 9.32, 17.231], [4.233, 8.568, 6.95], [7.879, 9.284, 10.453], [9.095, 2.823, 9.695], [7.244, 10.468, 6.28], [8.555, 5.945, 5.511], [9.135, 7.288, 6.23], [0.126, 4.311, 11.665], [5.391, 2.418, 9.076], [8.223, 7.359, 7.589], [0.26, 7.228, 6.408], [1.817, 6.752, 6.443], [8.934, 8.699, 5.429], [9.294, 1.374, 10.421], [0.929, 1.322, 24.282], [2.73, 1.31, 20.374], [3.524, 3.073, 23.198], [2.84, 8.338, 20.504], [8.772, 6.572, 23.174], [1.539, 6.476, 17.655], [2.407, 4.821, 22.902], [5.797, 2.581, 18.397], [7.652, 4.823, 22.89], [6.078, 4.352, 17.672], [4.894, 3.077, 24.671], [7.336, 10.067, 24.708], [6.188, 1.321, 24.294], [3.564, 10.094, 21.107], [3.524, 6.574, 23.195], [1.086, 2.798, 15.71], [8.77, 10.072, 23.173], [2.081, 3.07, 24.719], [3.439, 5.924, 15.476], [4.307, 0.161, 16.061], [10.348, 5.108, 19.412], [6.189, 4.822, 24.291], [10.139, 3.072, 24.649], [0.933, 4.82, 24.284], [5.674, 6.48, 17.525], [3.595, 3.184, 20.961], [3.663, 5.092, 18.799], [4.934, 1.329, 22.712], [4.934, 8.323, 22.711], [7.338, 6.573, 24.705], [2.079, 6.573, 24.711], [3.673, 8.159, 18.788], [7.653, 8.322, 22.887], [10.181, 1.326, 22.693], [8.196, 4.332, 18.143], [1.695, 3.809, 17.252], [10.182, 8.326, 22.694], [4.718, 4.717, 13.666], [8.957, 7.756, 18.546], [6.19, 8.32, 24.289], [0.008, 7.338, 16.845], [7.337, 3.074, 24.707], [0.933, 8.324, 24.282], [3.616, 6.536, 21.084], [3.522, 10.076, 23.194], [4.893, 10.076, 24.666], [8.971, 10.051, 20.972], [2.078, 10.073, 24.715], [5.283, 0.743, 17.874], [1.009, 7.79, 20.141], [4.631, 4.857, 20.62], [3.473, 1.037, 18.653], [10.14, 6.574, 24.649], [4.893, 6.574, 24.671], [6.44, 4.922, 19.824], [8.59, 4.768, 20.186], [1.112, 0.09, 20.393], [3.563, 6.776, 17.428], [7.594, 8.82, 16.165], [1.603, 4.393, 19.028], [8.77, 3.073, 23.174], [10.022, 1.236, 20.442], [2.406, 1.325, 22.899], [10.181, 4.821, 22.696], [6.113, 9.736, 18.743], [2.408, 8.326, 22.901], [4.932, 4.827, 22.712], [8.87, 2.967, 20.954], [10.137, 10.078, 24.648], [7.652, 1.322, 22.896], [1.112, 2.626, 19.913], [9.668, 8.223, 20.425], [4.781, 3.943, 16.114], [5.984, 9.161, 12.969], [2.051, 10.447, 14.87], [7.314, 4.282, 15.985], [0.337, 2.73, 13.922], [5.125, 5.845, 12.638], [7.622, 10.271, 15.677], [0.476, 7.374, 14.871], [2.769, 3.57, 14.717], [9.694, 3.399, 16.281], [9.222, 5.856, 16.425], [5.036, 10.228, 11.53], [3.881, 4.542, 15.054], [3.791, 9.309, 13.923], [9.167, 0.252, 15.874], [3.348, 9.703, 15.433], [8.681, 4.45, 16.633], [5.419, 7.12, 13.357], [10.147, 0.232, 17.147], [6.858, 0.777, 16.493], [9.475, 0.703, 18.429], [8.669, 6.604, 21.058], [6.949, 8.062, 18.012], [7.241, 10.315, 14.211], [8.418, 5.369, 10.592], [3.06, 8.467, 16.211]]}, "structure_after_r2SCAN": {"cell_angstrom": [10.5, 10.5, 30.0], "elements": "O O O O O Si Si O O O O O O O Si O O Si O O O Si Si Si Si O O Si O O O Si O Si O O O O O O O Si O O O Si O Si O O Si Si O O Si O Si O O Si Si O O O Si O Si O O Si O Si Hf Hf Hf Hf Hf O O O O Hf O O Hf O Hf Hf Hf O O O O Hf O Hf O O O O O O O O O O O O O O O Hf Hf O Hf O Hf O O O Hf O Hf O O O O Hf O Hf O Hf Hf Hf O O O O O O O O O Hf O In O O O P P O O O O O P O O P P O P O O O In O O O", "tags": "11101111001111100001111010001011000001101101100001000001001011000110000121212121212221212211122211122221221121121221221211112211111121221221221111111111111111111111111111", "positions_angstrom": [[1.224, 8.929, 12.755], [2.355, 7.676, 10.413], [2.197, 4.999, 10.09], [6.349, 4.383, 5.763], [6.824, 8.953, 9.252], [0.661, 7.39, 13.2], [2.493, 6.235, 11.116], [4.063, 6.015, 11.503], [3.03, 7.819, 6.116], [0.044, 4.913, 8.494], [10.452, 0.451, 9.77], [8.743, 4.294, 12.986], [7.494, 8.579, 11.805], [2.751, 0.804, 12.326], [2.301, 10.04, 13.197], [4.617, 9.996, 6.284], [5.6, 1.878, 5.77], [1.66, 4.864, 8.55], [2.139, 3.711, 7.518], [1.802, 6.378, 12.576], [6.298, 5.298, 11.777], [3.779, 0.617, 10.998], [2.477, 8.919, 9.39], [7.954, 4.515, 6.028], [6.845, 5.093, 10.201], [3.749, 8.804, 8.464], [10.024, 2.492, 7.449], [2.183, 3.877, 5.897], [6.382, 3.548, 9.844], [4.959, 3.397, 7.843], [7.974, 0.419, 10.45], [9.353, 5.357, 11.863], [3.728, 3.622, 5.467], [8.817, 10.15, 6.164], [9.662, 0.844, 5.432], [1.021, 2.878, 5.302], [1.15, 9.013, 8.462], [0.754, 1.205, 16.692], [6.402, 6.298, 9.203], [2.187, 6.271, 7.955], [9.826, 6.819, 12.41], [9.97, 3.215, 12.631], [5.723, 0.973, 8.242], [9.321, 8.632, 9.945], [2.694, 10.33, 10.098], [6.803, 7.678, 8.314], [1.872, 5.429, 5.488], [10.202, 9.527, 8.946], [5.679, 7.827, 7.145], [9.595, 1.809, 11.939], [5.149, 3.364, 6.215], [10.038, 2.383, 5.821], [9.385, 9.998, 7.665], [8.171, 4.303, 7.643], [5.798, 0.552, 6.66], [4.298, 1.962, 10.203], [9.48, 3.697, 8.391], [8.848, 3.365, 5.281], [0.135, 9.38, 17.075], [4.233, 8.568, 6.95], [7.88, 9.282, 10.45], [9.077, 2.813, 9.68], [7.244, 10.468, 6.28], [8.555, 5.945, 5.511], [9.135, 7.288, 6.23], [0.118, 4.326, 11.577], [5.394, 2.421, 9.069], [8.223, 7.359, 7.589], [0.26, 7.228, 6.408], [1.817, 6.752, 6.443], [8.934, 8.699, 5.429], [9.289, 1.374, 10.419], [0.78, 1.376, 24.11], [2.596, 1.358, 20.219], [3.374, 3.126, 23.025], [2.809, 8.365, 20.343], [8.623, 6.626, 23.002], [1.524, 6.531, 17.553], [2.258, 4.875, 22.73], [5.801, 2.662, 18.323], [7.503, 4.877, 22.717], [6.076, 4.424, 17.568], [4.745, 3.13, 24.498], [7.187, 10.121, 24.535], [6.039, 1.375, 24.121], [3.433, 10.152, 20.942], [3.375, 6.628, 23.022], [1.095, 2.856, 15.653], [8.621, 10.126, 23.001], [1.932, 3.124, 24.546], [3.404, 5.928, 15.351], [4.281, 0.177, 15.994], [10.347, 5.177, 19.308], [6.04, 4.876, 24.118], [9.99, 3.126, 24.477], [0.784, 4.874, 24.112], [5.662, 6.548, 17.363], [3.423, 3.281, 20.761], [3.68, 5.137, 18.63], [4.784, 1.382, 22.54], [4.785, 8.376, 22.538], [7.188, 6.626, 24.533], [1.93, 6.627, 24.539], [3.658, 8.206, 18.639], [7.504, 8.376, 22.714], [10.032, 1.38, 22.52], [8.198, 4.409, 18.02], [1.695, 3.881, 17.178], [10.032, 8.38, 22.522], [4.725, 4.72, 13.581], [8.944, 7.794, 18.402], [6.041, 8.374, 24.117], [-0.021, 7.378, 16.772], [7.188, 3.127, 24.535], [0.784, 8.377, 24.11], [3.51, 6.538, 20.912], [3.373, 10.129, 23.021], [4.744, 10.129, 24.493], [8.846, 10.107, 20.808], [1.929, 10.127, 24.542], [5.264, 0.831, 17.789], [0.971, 7.86, 19.986], [4.587, 4.897, 20.463], [3.436, 1.128, 18.531], [9.991, 6.627, 24.476], [4.744, 6.628, 24.498], [6.41, 5.018, 19.692], [8.57, 4.851, 20.048], [0.968, 0.15, 20.223], [3.544, 6.806, 17.3], [7.549, 8.921, 16.063], [1.596, 4.435, 18.972], [8.621, 3.127, 23.002], [9.88, 1.297, 20.28], [2.256, 1.379, 22.727], [10.032, 4.875, 22.524], [6.076, 9.814, 18.639], [2.259, 8.38, 22.729], [4.782, 4.881, 22.539], [8.753, 3.032, 20.794], [9.988, 10.132, 24.475], [7.503, 1.376, 22.724], [0.987, 2.668, 19.754], [9.635, 8.305, 20.304], [4.782, 3.972, 16.025], [5.95, 9.191, 12.93], [2.026, 10.491, 14.788], [7.31, 4.307, 15.864], [0.371, 2.804, 13.852], [5.14, 5.868, 12.593], [7.58, 10.367, 15.568], [0.457, 7.423, 14.79], [2.793, 3.548, 14.625], [9.699, 3.462, 16.178], [9.208, 5.908, 16.278], [5.007, 10.244, 11.479], [3.875, 4.548, 14.965], [3.774, 9.354, 13.844], [9.128, 0.346, 15.722], [3.315, 9.74, 15.358], [8.669, 4.506, 16.506], [5.434, 7.134, 13.326], [10.085, 0.292, 17.006], [6.816, 0.878, 16.377], [9.366, 0.753, 18.26], [8.6, 6.69, 20.894], [6.918, 8.135, 17.911], [7.198, 10.402, 14.101], [8.422, 5.381, 10.522], [3.007, 8.488, 16.089]]}, "run_times": ["melt and quench of 2 cells with the learned potential PET-MAD, 64 runs (170 atoms): 2,141 to 4,055 s each on 4 vCPUs (AMD EPYC, Intel Xeon).", "r²SCAN relaxation, 128 runs (170 atoms): 120 to 1,456 s each on 16 vCPUs (AMD EPYC, Intel Xeon).", "HSE06 single point, 4 runs (170 atoms): 403 to 1,291 s each on 16 vCPUs (AMD EPYC, Intel Xeon)."]}